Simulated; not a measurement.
{"formula": "Zr5SiSb3", "space_group": "P6_3/mcm", "property": "dilute substitutional solute", "of": {"solute": "Ga"}, "method": {"name": "r²SCAN supercell, relaxed in a fixed cell and corrected for its strain", "program": "dft", "known_error": "In pure non-magnetic metals, plain r²SCAN missed 22 measured heats of solution by 0.13 eV on average and up to 0.5, 32 changes of volume by 0.6 Å³ and up to 3.8, with transition metals' the worst, and 18 bindings with a vacancy by 0.07 eV and up to 0.2, and all three heats at saturation were 0.3 to 0.7 eV too high; no compound was checked."}, "notes": ["One atom of Ga took the place of one of Si or Sb or Zr in a supercell of 54 atoms that repeats every 10.4 Å, and the atoms were relaxed in the fixed cell. Each of four unlike sites was calculated.", "An element's sites are numbered in the order in which the structure lists them.", "The values leave out spin–orbit coupling."], "values": {"replaces": "Si", "heat_of_solution_from_its_element_eV": -1.37, "chemical_potential_of_the_replaced_atom_for_that_heat_from_its_element_eV": -1.56, "heat_of_solution_at_saturation_eV": -0.01, "change_of_volume_Å3_per_solute_atom": 1.5}, "structure": {"cell": {"a": 8.642, "c": 5.837}, "sites": [["Zr", "4d", "1/3", "2/3", 0], ["Zr", "6g", 0.26, 0, 0.25], ["Si", "2b", 0, 0, 0], ["Sb", "6g", 0.6047, 0, 0.25]], "relaxed_in": "r²SCAN", "starting_structure": "a calculated one from the Materials Project"}, "ground_state": {"method": "r²SCAN", "program": "dft", "energy_above_hull_meV_per_atom": 0, "magnetic_order": "none"}, "notes_on_the_results": {"notes": ["Its heat of solution on Si is −1.37 eV, counted from α-Ga (space group Cmce), so dissolving it gives off heat. That is for the growth of the host that favours the solute most, with a chemical potential, counted from the element at 0 K, of −1.56 eV for Si, in equilibrium with solid Zr₁₀Sb₇ from our own calculations and solid Zr₅SiSb₂ (structure by analogy). The heat would be −1.04 eV on Sb, 0.81 eV on Zr1 and 1.59 eV on Zr2, in the growth that favours each. So those differences needn't be site preferences. The Ga prefers the site of Si to that of Sb by 0.34 eV where the host is grown poorest in Si or Sb, and the site of Si to that of Sb by 0.25 eV where it is poorest in Zr. At saturation the heat on Si is −0.01 eV, with chemical potentials, counted from the elements at 0 K, of −1.36 eV for Ga and −1.56 eV for Si, in equilibrium with solid Zr₅GaSb₃ (structure by analogy). That heat depends on how stable solid Zr₅GaSb₃ really is, for which only a predicted structure was used. With little or no cost even then, it may dissolve far beyond the dilute limit, or form a compound that isn't listed.", "With the Ga on Si, relaxing moves the nearest atoms: 6 Zr by 0.04 Å outwards; 2 Si by under 0.01 Å. The Ga stays on the site, and as nearest neighbours has 6 Zr at 2.72 Å and 2 Si at 2.91 Å. By the cell's stress and the host's bulk modulus, each atom of Ga would swell the crystal by 1.5 Å³, or 7% of a mean atom's volume. This state has no moments, and no run started with one on the solute.", "On Sb the Ga would change the volume by −4.7 Å³, and has 9 Zr at 2.93 to 3.15 Å and 2 Sb at 3.37 Å. On Zr1 it would change the volume by +0.7 Å³, and has 2 Zr at 2.74 Å and 6 Sb at 3.06 Å. On Zr2 it would change the volume by +1.9 Å³, and has 2 Si at 2.64 Å and 5 Sb at 2.82 to 3.16 Å.", "No site between the atoms was calculated. Each cell was relaxed again after the Ga had been pushed 0.3 Å off its place, so that no symmetry could hold it. That gained no more than 0.02 eV. A lower form may still have been missed. Zero-point motion and the entropy of vibrations are left out."]}, "run_times": {"this_property": ["Choice of a supercell: 2 s on 16 vCPUs (AMD EPYC).", "r²SCAN single point, 11 runs: from 17 s (18 atoms, 384 k-points) to 2.3 min (54 atoms, 128 k-points) on 16 vCPUs (AMD EPYC), summing to 12 min.", "r²SCAN relaxation in a fixed cell, 12 runs (54 atoms, 3×3×3 k-mesh): from 21 s (4 steps) to 2.9 min (9 steps) on 16 vCPUs, summing to 16 min.", "Together these used 7.3 vCPU-hours.", "Its runs, timed or not, include those on the perfect crystal, but not any shared ones behind its elements' energies and its competing phases."]}}